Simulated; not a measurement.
{"formula": "Sr4Pt2Ag", "space_group": "R-3m", "property": "electric field gradients and quadrupole couplings", "method": {"name": "r²SCAN", "program": "dft", "known_error": "These runs use's own PAW data, which differ from the ground state's."}, "notes": ["The gradients are for atoms at rest. Vzz is the tensor's principal value of largest size. A coupling is the size of eQVzz/h, for the isotope's tabulated quadrupole moment Q (Stone, IAEA, INDC(NDS)-0833, 2021). A site's number counts its element's sites in the structure's order.", "Spin–orbit coupling is left out, which can move the gradients at and beside Pt. In our tests it moved some heavy elements' by next to nothing, and Bi's in Bi₂Se₃ by over half.", "We haven't compared a gradient at Pt with measurement, so the known error doesn't cover it."], "caution": "Some of these results are doubtful; see the notes after them.", "structure": {"cell": {"a": 5.256, "c": 25.656}, "sites": [["Sr", "6c", 0, 0, 0.1269], ["Sr", "6c", 0, 0, 0.3776], ["Pt", "6c", 0, 0, 0.2506], ["Ag", "3a", 0, 0, 0]], "relaxed_in": "r²SCAN", "starting_structure": "a guess, made by putting other elements into a known structure and scaling its cell"}, "values": {"sites": {"Sr1": {"Vzz_1e21_V_per_m2": -2.86, "asymmetry": 0.0, "isotope": "87Sr", "quadrupole_coupling_size_MHz": 21.1, "highest_NQR_line_MHz": 3.51}, "Sr2": {"Vzz_1e21_V_per_m2": 2.54, "asymmetry": 0.0, "isotope": "87Sr", "quadrupole_coupling_size_MHz": 18.7, "highest_NQR_line_MHz": 3.12}, "Pt": {"Vzz_1e21_V_per_m2": -1.14, "asymmetry": 0.0, "Vzz_axis": "along c (towards a neighbouring Sr)"}, "Ag": {"Vzz_1e21_V_per_m2": -0.43, "asymmetry": 0.0}}}, "ground_state": {"method": "r²SCAN", "program": "dft", "energy_above_hull_meV_per_atom": 54, "magnetic_order": "none"}, "notes_on_the_results": {"notes": ["By Löwdin's projections in the DFT code, Pt's d orbitals hold 9.22 electrons, and dxy + dx²−y² − (dxz + dyz)/2 − dz² is 0.00, with z along the axis of Vzz. These counts move charge from anions to cations, so they compare only between sites with like neighbours, and to about 0.03 electron. A positive imbalance makes Vzz more positive, but uneven p orbitals, which aren't counted, often outweigh it.", "The gradient at Pt is what is left of large parts that cancel.", "At Sr1, Sr2 and Ag, a coarser mesh of k-points may change the gradient by up to a quarter, or by 0.04 × 10²¹ V/m² where it is small."]}, "run_times": {"this_property": ["r²SCAN single point with electric field gradients (7 atoms, 2,048 k-points): 82 s on 4 vCPUs (Intel Xeon).", "r²SCAN single point with electric field gradients on a coarser k-mesh as a check (7 atoms, 864 k-points): 59 s on 4 vCPUs (Intel Xeon).", "r²SCAN single point (7 atoms, 500 k-points): 33 s on 4 vCPUs (Intel Xeon).", "Together these used 12 vCPU-minutes."]}}